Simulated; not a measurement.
{"formula": "BaAu2P4", "space_group": "Fddd", "property": "point defect", "of": {"defect": "P vacancy"}, "method": {"name": "DD-RSH-CAM supercell at one k-point, with the atoms held where r²SCAN left them after a search in PBEsol, and corrected for its size", "program": "VASP 6.6.1, with our DFT code for the band gap and the permittivities, our DFT code for the step to the valence-band top, and pydefect 0.10.1 for the correction", "known_error": "This sort of defect wasn't checked systematically, but donors' levels deeper than 0.1 eV were 0.4 eV from measured ones on average, and anion vacancies' 0.2 eV. Any check of this hybrid's levels against measurement, here or in the notes, used r²SCAN's step from the supercell's highest filled level to the valence-band top. None was repeated with the hybrid's own step, which is used here. That step is calculated in our DFT code, and is taken to be the same in VASP."}, "notes": ["Charges from +3 to −1 were calculated, in a supercell of 56 atoms whose images lie 11.1 Å apart. There, at one mean-value k-point, away from Γ, VASP relaxed 15 defect structures with PBEsol, and then, with r²SCAN, the best at each charge that the defect held. A relaxation stops, often at its first step in the second functional, once it is predicted to gain under 4 meV more in the first or 8 meV in the second, and that gain is counted. One that runs out of steps may have up to 50 meV left. The size correction (after Kumagai and Oba) uses a static permittivity of 14 to 24 by axis.", "Only the nearest neighbours are listed, so longer bonds may be left out."], "caution": "The crystal's structure or ground state is in some doubt; see the notes after the results.", "values": {"host_band_gap_eV": 0.65, "stable_charges": [1, -1], "further_charges_may_be_stable": true, "transition_levels": [{"charges": "+1/-1", "above_valence_band_eV": 0.25, "below_conduction_band_eV": 0.4}]}, "structure": {"origin_choice": 2, "cell": {"a": 6.456, "b": 9.061, "c": 22.313}, "sites": [["Ba", "8a", 0.125, 0.125, 0.125], ["Au", "16g", 0.125, 0.125, 0.2892], ["P", "32h", 0.0638, 0.0116, 0.546]], "relaxed_in": "r²SCAN", "starting_structure": "a measured one from the Crystallography Open Database"}, "ground_state": {"method": "r²SCAN", "program": "our DFT code", "energy_above_hull_meV_per_atom": 0, "magnetic_order": "none"}, "notes_on_the_results": {"notes": ["VASP then ran DD-RSH-CAM on four of the defect's structures and on the perfect cell, with the atoms held. Those are the states that were stable in r²SCAN or might become so, and the hybrid hasn't tested any other charge. The valence-band top is the perfect cell's highest level, moved by DD-RSH-CAM's own step from its k-point to the true top, and the gap of 0.6 eV is DD-RSH-CAM's by our DFT code. These values leave out spin–orbit coupling, which widens the ground state's gap by 0.05 eV. The step from the perfect cell's highest filled level to the valence-band top is 0.61 eV, by two DD-RSH-CAM runs in our DFT code on r²SCAN's structures: the perfect supercell at its one k-point, and the crystal's own cell on a k-mesh. Having only one k-point shifts that level, usually downwards through the exact exchange, and counting the step from it cancels that error. DD-RSH-CAM's share of exact exchange falls from 100% at short range to 9% at long range, which is the inverse of the crystal's electronic permittivity, and is half way between at 0.4 Å. Where a band edge is made of d levels whose shell isn't full, DD-RSH-CAM's gap can be far too wide: by 1 to 3 eV in the monoxides from MnO to NiO (Liu et al., 2020, J. Phys.: Condens. Matter 32, 015502). In our tests it is 0.7 eV too wide in TiO₂, whose shell is empty, and in LiCoO₂, whose cobalt has no moment, it is 6.5 eV where HSE06 gives 4.2.", "As the Fermi level rises through the gap, the defect's charge goes from +1 to −1. (+1/−1) lies 0.25 eV above the valence-band top and 0.40 eV below the conduction-band bottom. It takes more than one electron at once, but there the charge 0 lies 0.05 eV higher, so near that a negative U isn't shown.", "Counting from the valence-band top, the study from r²SCAN's energies, in HSE06's gap of 0.7 eV, has (+1/0) at 0.30 eV; (0/−1) at 0.34 eV. That puts (+1/0) 0.38 eV and (0/−1) 0.35 eV below HSE06's conduction-band bottom.", "At a charge of +1, one P atom nearby moves 1.2 Å, to lie between two empty sites, and then has 2 P at 2.27 Å and 2 Au at 2.53 Å. At a charge of −1, its 2 nearest P (at first 2.21 Å away) move by up to 0.3 Å outwards and 0.3 Å inwards, and its nearest Au (at first 2.36 Å away) moves about 0.35 Å inwards.", "The remaining notes are on the crystal's structure and ground state.", "In r²SCAN, a gap as narrow as this crystal's is often half the real one, or less."]}, "run_times": {"this_property": ["Our DFT code, r²SCAN DFPT permittivity and Born charges with their ground state (14 atoms, 96 k-points, 280-point k-mesh for the density and further k-points of its own for the field's response): 66 s on 16 vCPUs (AMD EPYC).", "Our DFT code, RPA@r²SCAN dielectric matrix at one q-point with its ground state (14 atoms, 3 k-points, 1,361 empty bands, 150 eV screening cutoff): 34 s on 16 vCPUs (AMD EPYC).", "Our DFT code, DD-RSH-CAM single point (14 atoms, 63 k-points): 2.7 min on 16 vCPUs (AMD EPYC).", "Our DFT code, DD-RSH-CAM's screened stand-in single point with band energies (14 atoms, 63 k-points, bands at 5 k-points): 3.9 min on 16 vCPUs (AMD EPYC).", "Our DFT code, r²SCAN single point (14 atoms, 32 k-points): 8 s on 4 vCPUs (AMD EPYC).", "Our DFT code, HSE06 single point with band energies (14 atoms, 63 k-points, bands at 5 k-points): 3.9 min on 16 vCPUs (AMD EPYC).", "Our DFT code, r²SCAN single point with band energies (14 atoms, 72 k-points, bands at 4 k-points): 14 s on 4 vCPUs (AMD EPYC).", "Our DFT code, r²SCAN DFPT Γ-point phonons, permittivity and Born charges with their ground state (14 atoms, 96 k-points, 280-point k-mesh for the density and further k-points of its own for the field's response): 2.0 min on 16 vCPUs (AMD EPYC).", "Our DFT code, r²SCAN DFPT Γ-point phonons with their ground state (14 atoms, 297 k-points): 1.8 min on 16 vCPUs (AMD EPYC).", "pydefect, finite-size charge corrections, 33 runs: 2 to 3 s each on 4 vCPUs (AMD EPYC), summing to 73 s.", "Our DFT code, DD-RSH-CAM single point of the perfect supercell for the step to the valence-band top (56 atoms, 1 k-point): 19 s on 16 vCPUs (Intel Xeon).", "Our DFT code, DD-RSH-CAM single point with band edges for the step to the valence-band top (14 atoms, 75 k-points): 37 s on 16 vCPUs (Intel Xeon).", "Its runs, timed or not, include those on the perfect crystal, and the semilocal search for the defect's structures."]}}